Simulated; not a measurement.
{"formula": "Sr2AuGa3Sn4", "space_group": "P-4m2", "property": "electric field gradients and quadrupole couplings", "method": {"name": "r²SCAN", "program": "dft", "known_error": "These runs use's own PAW data, which differ from the ground state's."}, "notes": ["The gradients are for atoms at rest. Vzz is the tensor's principal value of largest size. A coupling is the size of eQVzz/h, for the isotope's tabulated quadrupole moment Q (Stone, IAEA, INDC(NDS)-0833, 2021). A site's number counts its element's sites in the structure's order.", "Spin–orbit coupling is left out, which can move the gradients at and beside Au and Sn. In our tests it moved some heavy elements' by next to nothing, and Bi's in Bi₂Se₃ by over half.", "The remaining notes are on the crystal's structure and ground state.", "r²SCAN puts grey tin, the reference for Sn, about 0.1 eV per atom too far below white tin, the metal (against the real difference in Mehl et al., arXiv:2010.07168). So a metal's formation energy can be about 0.1 eV too high for each Sn atom, as our fit to measured intermetallics also finds, with a wide scatter. That changes its energy above the hull only where elemental Sn is a competing phase."], "structure": {"cell": {"a": 4.938, "c": 10.651}, "sites": [["Sr", "2g", 0, 0.5, 0.2318], ["Au", "1a", 0, 0, 0], ["Ga", "1b", 0.5, 0.5, 0], ["Ga", "2g", 0, 0.5, 0.6259], ["Sn", "1c", 0.5, 0.5, 0.5], ["Sn", "1d", 0, 0, 0.5], ["Sn", "2g", 0, 0.5, 0.8752]], "relaxed_in": "r²SCAN", "starting_structure": "a calculated one from the Alexandria database"}, "values": {"sites": {"Sr": {"Vzz_1e21_V_per_m2": 1.17, "asymmetry": 0.78, "isotope": "87Sr", "quadrupole_coupling_size_MHz": 8.66, "highest_NQR_line_MHz": 1.37}, "Au": {"Vzz_1e21_V_per_m2": -7.44, "asymmetry": 0.0, "Vzz_axis": "along c", "isotope": "197Au", "quadrupole_coupling_size_MHz": 98.4, "highest_NQR_line_MHz": 49.2}, "Ga1": {"Vzz_1e21_V_per_m2": -6.68, "asymmetry": 0.0, "isotope": "69Ga", "quadrupole_coupling_size_MHz": 27.6, "highest_NQR_line_MHz": 13.8}, "Ga2": {"Vzz_1e21_V_per_m2": -3.5, "asymmetry": 0.13, "isotope": "69Ga", "quadrupole_coupling_size_MHz": 14.5, "highest_NQR_line_MHz": 7.26}, "Sn1": {"Vzz_1e21_V_per_m2": -14.3, "asymmetry": 0.0}, "Sn2": {"Vzz_1e21_V_per_m2": -15.7, "asymmetry": 0.0}, "Sn3": {"Vzz_1e21_V_per_m2": 5.83, "asymmetry": 0.59}}}, "ground_state": {"method": "r²SCAN", "program": "dft", "energy_above_hull_meV_per_atom": 84, "magnetic_order": "none"}, "notes_on_the_results": {"notes": ["By Löwdin's projections in the DFT code, Au's d orbitals hold 9.66 electrons, and dxy + dx²−y² − (dxz + dyz)/2 − dz² is −0.01, with z along the axis of Vzz. These counts move charge from anions to cations, so they compare only between sites with like neighbours, and to about 0.03 electron. A positive imbalance makes Vzz more positive, but uneven p orbitals, which aren't counted, often outweigh it.", "The gradient at Au is less sure than the known error says. Those of linear gold(I) were 11 to 38% too small, and those of square-planar gold(III) up to 1.9 mm/s off, most of all where the measured one is near zero.", "At Sr, Ga1, Ga2, Sn1, Sn2 and Sn3, a coarser mesh of k-points may change the gradient by up to a quarter, or by 0.04 × 10²¹ V/m² where it is small."]}, "run_times": {"this_property": ["r²SCAN single point with electric field gradients (10 atoms, 1,568 k-points): 3.2 min on 4 vCPUs (Intel Xeon).", "r²SCAN single point with electric field gradients on a coarser k-mesh as a check (10 atoms, 726 k-points): 89 s on 4 vCPUs (Intel Xeon).", "r²SCAN single point (10 atoms, 384 k-points): 39 s on 4 vCPUs (AMD EPYC).", "Together these used 21 vCPU-minutes."]}}